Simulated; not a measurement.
{"formula": "RbAgH2Cl4", "space_group": "I222", "property": "Bader charges", "method": {"name": "r²SCAN+rVV10, with Bader's analysis of the density", "program": "our DFT code", "known_error": "In our tests on over 100 crystals, our DFT code's and VASP's mean charges of an element differed by 0.01 e in the median, and by about 0.3 e at most, in perchlorates, where our DFT code's match a calculation with all the electrons."}, "notes": ["A Bader charge is not an oxidation state: in a salt it's usually smaller, and in an alloy it also counts how the atoms share the space.", "Our own script averages the atoms' charges, and gives any maximum of the density on a bond between two like atoms of a non-metal or metalloid to those atoms.", "The remaining notes are on the crystal's structure and ground state.", "r²SCAN+rVV10 puts Cu's and Ag's filled d levels too high, so such a compound's gap is typically 1 to 2 eV too narrow, and can close."], "structure": {"cell": {"a": 5.975, "b": 7.482, "c": 8.161}, "sites": [["Rb", "2a", 0, 0, 0], ["Ag", "2c", 0, 0, 0.5], ["H", "4j", 0, 0.5, 0.184], ["Cl", "8k", 0.1941, 0.3611, 0.8093]], "relaxed_in": "r²SCAN+rVV10", "starting_structure": "a calculated one from the Alexandria database"}, "values": {"mean_charges_e": {"Rb": 0.87, "Ag": 0.59, "H": 0.42, "Cl": -0.58}, "mean_basin_volumes_Å3": {"Rb": 26.5, "Ag": 23.2, "H": 2.6, "Cl": 30.3}}, "ground_state": {"method": "r²SCAN+rVV10", "program": "our DFT code", "energy_above_hull_meV_per_atom": 32, "magnetic_order": "none"}, "notes_on_the_results": {"notes": ["The basins leave out 3% of the cell, where the density is under 0.001 electrons per bohr³."]}, "run_times": {"this_property": ["Our DFT code, r²SCAN+rVV10 single point with Bader charges (8 atoms, 256 k-points): 17 s on 4 vCPUs (Intel Xeon)."]}}